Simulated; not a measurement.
{"formula": "Y4AgTe3", "space_group": "Cmmm", "property": "orbital make-up of the electronic states", "method": {"name": "r²SCAN+rVV10, with Löwdin's projections of the states", "program": "our DFT code", "known_error": "In our tests on 61 crystals, our DFT code and VASP agreed within 0.05 eV on a centre and 1 point on a share nine times in ten, but another choice of orbitals often changes a share by 10 to 60% of itself, and typically moves a centre by 0.1 eV, or by 0.3 for an early metal's d and 0.7 for a metal's p."}, "notes": ["Our DFT code projects the states on free atoms' orbitals, made orthogonal by Löwdin's method, and our own script averages over energy, so counts and shares are approximate.", "A shell's centre is the mean energy of the middle 80% of its filled states, over all its element's atoms, and its marks are the means around their 10% and 90% points. Its count includes its share of the bonds, so a formally empty shell has one too.", "Energies are from the Fermi level, and states are counted down to −12 eV, or −17 for Y 4d, Te 5s and Te 5p. A shell may have gaps between its marks, so its centre is a mean and needn't be a level. Weight in a distant band can pull a mark far out, and the centre too.", "Densities of states are of both spins, and are converged to about 5%, except beside narrow peaks and in dips. Those at the Fermi level are averaged over about 0.1 eV, so beside a steep edge they take in its tail.", "The rest of the states lies in shells that aren't named, such as most elements' outer s, or in no orbital, as between the atoms. Most metals' empty p shells aren't projected on, so their neighbours' counts and shares take in part of that weight.", "The d shell of Y is wide enough to take in part of the neighbours' states, so its weight in the filled states and at the Fermi level can be too high.", "These states are calculated without spin–orbit coupling, which would split Te 5p."], "values": {"filled_shells": {"Ag 4d": {"electrons_per_atom": 9.7, "centre_eV": -5.36, "lower_mark_eV": -5.6, "upper_mark_eV": -5.0}, "Y 4d": {"electrons_per_atom": 2.2, "centre_eV": -2.62, "lower_mark_eV": null, "upper_mark_eV": -0.2}, "Te 5s": {"electrons_per_atom": 1.6, "centre_eV": -12.56, "lower_mark_eV": -12.9, "upper_mark_eV": -12.0}, "Te 5p": {"electrons_per_atom": 4.5, "centre_eV": -4.22, "lower_mark_eV": -5.5, "upper_mark_eV": -3.1}}, "states_at_the_fermi_level_per_eV_per_atom": 0.67, "mean_states_per_eV_per_atom_in_ranges_from_the_fermi_level": {"−1.5 to 0 eV": 0.42, "−0.3 to 0 eV": 0.63, "0 to 0.3 eV": 0.48, "0 to 1.5 eV": 0.59}, "shares_at_the_fermi_level_percent": {"Y 4d": 78, "Te 5p": 6, "Ag 4d": 1, "the rest": 15}, "states_at_the_fermi_level_per_eV_per_atom_of_its_element": {"Ag 4d": 0.049, "Y 4d": 1.03, "Te 5s": 0.006, "Te 5p": 0.1}}, "structure": {"cell": {"a": 8.852, "b": 12.23, "c": 4.195}, "sites": [["Ag", "2a", 0, 0, 0], ["Y", "4h", 0.2328, 0, 0.5], ["Y", "4i", 0, 0.2422, 0], ["Te", "2b", 0.5, 0, 0], ["Te", "4f", 0.25, 0.25, 0.5]], "relaxed_in": "r²SCAN+rVV10", "starting_structure": "a calculated one from the Alexandria database"}, "ground_state": {"method": "r²SCAN+rVV10", "program": "our DFT code", "energy_above_hull_meV_per_atom": 36, "magnetic_order": "none"}, "notes_on_the_results": {"notes": ["Part of Y 4d lies far down, among the s bands, which pull its lower mark down to −7.7 eV, so that isn't given as a value.", "Within 1.5 eV of the Fermi level the density of states, per eV and atom and averaged over about 0.1 eV, is highest (0.92) at the upper end of that range. Unaveraged, it is under 0.002, as in a gap or a very light band, from about −2.42 to −1.37 eV."]}, "run_times": {"this_property": ["Our DFT code, r²SCAN+rVV10 single point with density of states (8 atoms, 225 k-points, 1,296-point k-mesh for the density of states): 52 s on 16 vCPUs (Intel Xeon)."]}}